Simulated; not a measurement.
{"formula": "Cs3CeY2Se6", "space_group": "C2/m", "property": "orbital make-up of the electronic states", "method": {"name": "r²SCAN+rVV10, with Löwdin's projections of the states", "program": "our DFT code", "known_error": "In our tests on 61 crystals, our DFT code and VASP agreed within 0.05 eV on a centre and 1 point on a share nine times in ten, but another choice of orbitals often changes a share by 10 to 60% of itself, and typically moves a centre by 0.1 eV, or by 0.3 for an early metal's d and 0.7 for a metal's p."}, "notes": ["Our DFT code projects the states on free atoms' orbitals, made orthogonal by Löwdin's method, and our own script averages over energy, so counts and shares are approximate.", "A shell's centre is the mean energy of the middle 80% of its filled states, over all its element's atoms, and its marks are the means around their 10% and 90% points. Its count includes its share of the bonds, so a formally empty shell has one too.", "Energies are from the valence-band top, and states are counted down to −12 eV, or −17 for Cs 5p, Ce 5d, Y 4d and Se 4p. A shell may have gaps between its marks, so its centre is a mean and needn't be a level. Weight in a distant band can pull a mark far out, and the centre too.", "The shares of the highest filled and the lowest empty state are means over any states that are degenerate with them. Those within 0.3 eV can differ, since a flatter band nearby can outweigh that state.", "The rest of the states lies in shells that aren't named, such as most elements' outer s, or in no orbital, as between the atoms. Most metals' empty p shells aren't projected on, so their neighbours' counts and shares take in part of that weight.", "The empty d shell of Cs isn't projected on, so the other atoms' shares take in part of that weight.", "The d shells of Ce and Y are wide enough to take in part of the neighbours' states, so their weight in the filled states can be too high.", "These states are calculated without spin–orbit coupling, which would split Ce 4f, Cs 5p and Se 4p.", "The remaining notes are on the crystal's structure and ground state.", "r²SCAN leaves the 4f electron of trivalent Ce at the Fermi level, which can make an insulator a metal. A partly filled 4f shell has several states in r²SCAN, and a calculation can end in one that is up to 0.1 eV per atom above the lowest.", "Beside the open 4f shell of trivalent Ce, Eu or Yb, the gap in r²SCAN+rVV10 usually opens at the 4f levels, and was 4 to 8 times too narrow in our tests on five oxides.", "r²SCAN+rVV10 can choose the wrong magnetic order, or give one to a crystal that really has none."], "caution": "The crystal's structure or ground state is in some doubt; see the notes after the results.", "structure": {"cell": {"a": 7.412, "b": 12.838, "c": 8.675, "beta": 106.56}, "sites": [["Cs", "2a", 0, 0, 0], ["Cs", "4g", 0, 0.3354, 0], ["Ce", "2d", 0, 0.5, 0.5], ["Y", "4h", 0, 0.1669, 0.5], ["Se", "4i", 0.2199, 0, 0.6876], ["Se", "8j", 0.2343, 0.3287, 0.6887]], "relaxed_in": "r²SCAN+rVV10", "starting_structure": "a calculated one from the Alexandria database"}, "values": {"filled_shells": {"Cs 5p": {"electrons_per_atom": 6.0, "centre_eV": -9.58, "lower_mark_eV": -10.0, "upper_mark_eV": -9.4}, "Ce 5d": {"electrons_per_atom": 1.7, "centre_eV": null, "lower_mark_eV": null, "upper_mark_eV": -2.4}, "Ce 4f": {"electrons_per_atom": 1.2, "centre_eV": -0.21, "lower_mark_eV": -2.1, "upper_mark_eV": 0.0}, "Y 4d": {"electrons_per_atom": 1.7, "centre_eV": null, "lower_mark_eV": null, "upper_mark_eV": -2.4}, "Se 4p": {"electrons_per_atom": 4.9, "centre_eV": -2.75, "lower_mark_eV": -3.8, "upper_mark_eV": -1.9}}, "shares_within_0.3_eV_of_the_valence_band_top_percent": {"Ce 4f": 99}, "shares_within_0.3_eV_of_the_conduction_band_bottom_percent": {"Ce 4f": 60, "Y 4d": 19, "Ce 5d": 8, "Se 4p": 3, "the rest": 11}, "shares_of_the_highest_filled_state_percent": {"Ce 4f": 99}, "shares_of_the_lowest_empty_state_percent": {"Y 4d": 40, "Ce 5d": 24, "Se 4p": 5, "the rest": 31}, "other_spins_edge_below_the_valence_band_top_eV": 1.44, "other_spins_edge_above_the_conduction_band_bottom_eV": 0.05, "top_and_bottom_have_opposite_spins": false}, "ground_state": {"method": "r²SCAN+rVV10", "program": "our DFT code", "energy_above_hull_meV_per_atom": 3, "magnetic_order": "ferromagnetic", "kind_of_order_is_decided_in_this_method": false}, "notes_on_the_results": {"notes": ["Part of Ce 5d lies far down, among the s bands, which pull its lower mark down to −12.2 eV, and can pull its centre too, which comes out at −3.91 eV, so neither is given as a value.", "Part of Y 4d lies far down, among the s bands, which pull its lower mark down to −11.7 eV, and can pull its centre too, which comes out at −3.76 eV, so neither is given as a value.", "The highest energy at which Cs 5p holds most of the states is −9.26 eV, and the next band begins 4.90 eV above that.", "The remaining notes are on the crystal's structure and ground state.", "The magnetic order is undecided, since the lowest states are too close to rank with confidence. The spins lie 7.4 Å or more apart and hardly couple, so they would be paramagnetic at all but the lowest temperatures."]}, "run_times": {"this_property": ["Our DFT code, r²SCAN+rVV10 single point with density of states (12 atoms, 100 k-points, 567-point k-mesh for the density of states, spin-polarised): 5.4 min on 16 vCPUs (Intel Xeon)."]}}